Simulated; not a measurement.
{"formula": "HfMnRh6", "space_group": "P4/mmm", "property": "magnetocrystalline anisotropy and orbital moments", "method": {"name": "r²SCAN with spin–orbit coupling, in the projected form, by second variation, summed by tetrahedra", "program": "dft", "known_error": "On 20 ferromagnetic metals in our tests, given their measured structures and orders, it had the measured easy direction for 16 and the anisotropy constant within a factor of two for 10, but another order can reverse its sign. r²SCAN has no unique form for spins that can tilt. On 60 random magnets with small cells, in the DFT code but with smearing, older PAW data and coarser k-meshes, the spin–orbit part in its multicollinear form, which we trust less, differed from the projected form's by a median of 21%, and had the other sign for 6. In the projected form, second variation came within 10% of self-consistent runs for 56 of the 58 of those that had both."}, "notes": ["With so heavy an element, second variation can be a third off a self-consistent result.", "The anisotropy is for 0 K, and includes the dipolar energy. We haven't tested the orbital moments against measurements.", "An element's sites are numbered as they come in the structure.", "The remaining notes are on the crystal's structure and ground state.", "r²SCAN can give a metal moments that are too large, or that the real one lacks, and can choose the wrong order."], "values": {"anisotropy_constant_MJ_per_m3": -0.41, "anisotropy_energy_meV_per_magnetic_atom": -0.29, "easy_plane_at_right_angles_to": "c", "direction_is_clear_of_the_k_point_error": true, "orbital_moments_μB": {"spins along c": {"Mn": 0.024, "Rh2": -0.005}, "spins along a": {"Mn": 0.023, "Rh2": -0.002}}}, "structure": {"cell": {"a": 5.475, "c": 3.851}, "sites": [["Hf", "1a", 0, 0, 0], ["Mn", "1c", 0.5, 0.5, 0], ["Rh", "2f", 0, 0.5, 0], ["Rh", "4k", 0.2567, 0.2567, 0.5]], "relaxed_in": "r²SCAN", "starting_structure": "a calculated one from the Alexandria database"}, "ground_state": {"method": "r²SCAN", "program": "dft", "energy_above_hull_meV_per_atom": 19, "magnetic_order": "antiferromagnetic"}, "notes_on_the_results": {"notes": ["In the calculated order, spins are parallel out to 3.85 Å, and opposed in all of the Mn–Mn pairs at 5.47 Å and in all at 6.69 Å. The real crystal's pattern can be another.", "Spin–orbit coupling is added to the collinear state by second variation. In r²SCAN the spin moments within atomic spheres are Mn ±3.82, Rh2 ±0.07 μB.", "The spins lie in the plane at right angles to c. Along c they cost 0.294 meV per magnetic atom more, so K = −0.41 MJ/m³, to within about 0.06 from the k-points and how they are summed.", "In meV per magnetic atom, the energy along a less that along c is made of −0.259 from spin–orbit coupling in second variation with smearing, −0.088 from removing the smearing and +0.053 from the dipolar fields between the atoms (without a sample's shape). Half the change in each element's spin–orbit energy is Hf +0.142, Mn −0.022, Rh −0.393. That splits what two elements cause together equally between them, and would add up to the first part if second order were exact.", "Orbital moments are means over a site's atoms, projected on orthogonalised (Löwdin) atomic orbitals, in second variation, and positive where parallel to the atom's spin.", "The dipolar part is summed over the spin density of the run without spin–orbit coupling. It leaves out each atom's field on itself, taking an atom to be all the points that lie nearest to it.", "In its projected form, r²SCAN sees the spin density only along the direction that is being tested, so a tilt of the spins away from that direction has no exchange field.", "The finest k-mesh has 6,750 points. The directions' energies are summed on it by tetrahedra, which have no smearing but converge more slowly with the k-mesh. The density, the spin and orbital moments and the elements' shares have a Gaussian smearing of 0.1 eV. The PAW data and the cutoff, of 528 eV, are the defaults of the DFT code."]}, "run_times": {"this_property": ["r²SCAN single point (16 atoms, 250 k-points, spin-polarised): 75 s on 8 vCPUs (Intel Xeon).", "NumPy and SciPy, dipolar sum over the spin density: 16 s on 8 vCPUs (Intel Xeon).", "r²SCAN single point with force-theorem magnetic anisotropy, continued from the converged state, 2 runs (16 atoms, 250 k-points, spin-polarised): 18 min (2,000-point k-mesh for the non-self-consistent bands) and 29 min (6,750-point k-mesh for the non-self-consistent bands) on 8 vCPUs (Intel Xeon).", "Together these used 6.5 vCPU-hours."]}}